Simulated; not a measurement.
{"formula": "TiOBr", "space_group": "Pmmn", "property": "relaxed structure and ground state", "method": {"name": "r²SCAN", "program": "VASP 6.6.1", "in_general": "The crystal is relaxed with density functional theory in VASP, a plane-wave PAW code, using r²SCAN, a meta-GGA functional, with spin. DFT starts from a learned potential's guess (PET-MAD or PET-OMat) where that lies near the starting structure, and from the starting structure too where the guess goes far. A few collinear magnetic orders are tried wherever a moment survives, and the relaxation keeps the starting symmetry unless such an order lowers it. All this is at 0 K, for perfectly ordered crystals, without zero-point energy, spin–orbit coupling, a Hubbard U or long-range dispersion forces. VASP gives the energies, forces and stresses, and our own optimiser moves the atoms and the cell, with the stress corrected for the finite cutoff."}, "caution": "Some of these results are doubtful; see the notes after them.", "structure": {"origin_choice": 2, "cell": {"a": 3.504, "b": 3.772, "c": 8.8}, "sites": [["Ti", "2a", 0.25, 0.25, 0.1071], ["O", "2b", 0.25, 0.75, 0.0493], ["Br", "2b", 0.25, 0.75, 0.682]], "relaxed_in": "r²SCAN", "starting_structure": "a measured one from the Crystallography Open Database", "before_relaxation": {"space_group": "Pmmn", "origin_choice": 2, "cell": {"a": 3.487, "b": 3.787, "c": 8.529}, "sites": [["Ti", "2a", 0.25, 0.25, 0.1108], ["O", "2b", 0.25, 0.75, 0.055], ["Br", "2b", 0.25, 0.75, 0.672]]}}, "values": {"volume_Å3_per_atom": 19.38, "density_g_per_cm3": 4.11, "formation_energy_eV_per_atom": -2.412, "cohesive_energy_eV_per_atom": 5.34, "band_gap_eV": 0.32, "least_direct_gap_eV": 0.39, "magnetic_order": "antiferromagnetic", "net_spin_moment_μB_per_formula_unit": 0.0, "largest_atomic_spin_moment_μB": 0.66}, "measured": ["Measured at an unlisted temperature: a = 3.487 Å, b = 3.787 Å and c = 8.529 Å (Zeitschrift für anorganische und allgemeine Chemie 387, 137, 1972; COD 1523160). The relaxed volume is 3.3% larger. In the measured cell, the relaxed fractional coordinates put every atom within 0.09 Å of its measured place."], "notes_on_the_results": {"notes": ["Relaxed TiOBr: space group Pmmn, 6 atoms in the primitive cell, 19.38 Å³ per atom, 4.11 g/cm³", "Neighbours: Ti has 4 O (2 at 1.95 and 2 at 2.23 Å, the nearest two 150° apart) and 2 Br at 2.55 Å [TiO₄Br₂ octahedron, uneven bonds, angles 81 to 104°]. O has 4 Ti (2 at 1.95 and 2 at 2.23 Å, the nearest two 150° apart). Br has 2 Ti at 2.55 Å (87° apart). The shortest Ti–Ti distance is 3.19 Å.", "The strongest bonds, judged by their lengths, form layers, and the shortest contact between those is Br–Br at 4.11 Å.", "DFT ends in this structure from the starting structure. From a learned potential's guess it ends in another form, which isn't clearly lower.", "Formation energy: −2.412 eV per atom, from ω-Ti (space group P6/mmm, lower in r²SCAN than its usual form), O₂ molecules and solid Br₂ (space group Cmce).", "Magnetism: antiferromagnetic, with no net moment. Spins are opposed in half of the Ti–Ti pairs at 3.19 Å and in all at 3.50 Å. The spins form alternating (102) layers, 2.7 Å apart. The pairs that O bridges at over 140° are Ti–O–Ti at 3.77 Å (150°), all parallel. The moments within atomic spheres, whose radii are about 0.4 of each atom's shortest bond and so grow with it, are Ti ±0.66 μB.", "This is the lowest state found from ten collinear starts. On the structure relaxed from parallel spins, rougher runs with fewer k-points give the states these energies in meV per Ti, by the share of Ti–Ti pairs that are opposed: half at 3.18 Å, all at 3.56 Å, all at 3.78 Å and half at 7.35 Å, −4.6; this order (half at 3.18 Å, all at 3.56 Å, none at 3.78 Å and half at 7.35 Å), −4.2; half at 3.18 Å, all at 3.56 Å, half at 3.78 Å and half at 7.35 Å, −3.8; 1/4 at 3.18 Å, half at 3.56 Å, half at 3.78 Å and 3/4 at 7.35 Å, −3.0; parallel, 0. With each relaxed and with the full k-points, this state lies 11.8 meV per Ti below parallel spins. The order that is lowest in the list ends 1.3 meV per Ti above this one. The list leaves out further states, from 0.0 up. In the list, the state at 0 is a metal.", "Band gap (r²SCAN): 0.32 eV, indirect. The least direct gap is 0.39 eV. That is in the zone of the magnetic cell, which is twice as large as the crystal's primitive cell and folds its bands."]}, "run_times": {"this_calculation": ["VASP, r²SCAN single point, 24 runs (light settings): from 76 s (6 atoms, 48 k-points, spin-polarised) to 15 min (12 atoms, 60 k-points, spin-polarised) on 4 vCPUs, summing to 2.5 h.", "VASP, r²SCAN single point, 2 runs (24 atoms, spin-polarised, light settings): 12 min (32 k-points) and 13 min (36 k-points) on 16 vCPUs (AMD EPYC).", "The learned potential PET-OMat, finite-difference Hessian to precondition DFT's relaxation, 15 runs: from 9 s (6 atoms) to 12 s (12 atoms) on 4 vCPUs (AMD EPYC), summing to 2.6 min.", "VASP, r²SCAN relaxation, 9 runs (spin-polarised): from 3.7 min (6 atoms, 168 k-points, 4 steps) to 1.9 h (12 atoms, 96 k-points, 8 steps) on 16 vCPUs, summing to 4.7 h.", "VASP, r²SCAN relaxation, 2 runs (6 atoms): 8.1 min (180 k-points, 4 steps) and 11 min (72 k-points, spin-polarised, 6 steps) on 4 vCPUs (AMD EPYC).", "VASP, r²SCAN relaxation, 4 runs (12 atoms, spin-polarised): from 12 min (192 k-points, 3 steps) to 19 min (216 k-points, 4 steps) on 32 vCPUs, summing to 57 min.", "VASP, r²SCAN single point with band energies (12 atoms, 192 k-points, bands at 196 k-points, spin-polarised): 24 min on 16 vCPUs (AMD EPYC).", "Together these used 130 vCPU-hours."]}}